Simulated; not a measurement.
{"formula": "Sr2GaSbO6", "space_group": "Fm-3m", "property": "electronic permittivity and Born charges", "method": {"name": "HSE06 perturbation theory, with the ions held, on the structure from r²SCAN", "program": "dft", "known_error": "In our tests of HSE06 on 19 crystals without moments, the electronic permittivity was typically 2% from the measured one, and at worst 35% too low."}, "notes": ["The indices and the reflectance, at normal incidence, hold well below the gap and above the vibrations, and the polarisability is by Clausius and Mossotti's relation.", "Tensors have x along a and y in the plane of a and b, and a Born tensor is that of the atom at its site's listed position, with a row for each direction of the field.", "The values leave out spin–orbit coupling.", "The remaining notes are on the crystal's structure and ground state.", "A real form can lie above another if it is made at high pressure or temperature. DFT can also misrank two forms, as r²SCAN puts rutile above anatase, and hcp Co above bcc.", "The gap in r²SCAN is typically 20 to 30% too narrow, by our tests."], "caution": "Some of these results are doubtful; see the notes after them.", "values": {"electronic_permittivity": 3.76, "refractive_index": 1.94, "principal_refractive_indices": [1.94, 1.94, 1.94], "birefringence": 0.0, "reflectance_below_the_gap": 0.102, "electronic_polarisability_Å3_per_formula_unit": 14.0, "electronic_permittivity_tensor": [[3.76, 0, 0], [0, 3.76, 0], [0, 0, 3.76]], "born_charges_e": [{"site": "Sr", "mean": 2.56}, {"site": "Ga", "mean": 3.82}, {"site": "Sb", "mean": 4.7}, {"site": "O", "mean": -2.27, "tensor": [[-3.25, 0, 0], [0, -1.79, 0], [0, 0, -1.79]]}]}, "structure": {"cell": {"a": 7.875}, "sites": [["Sr", "8c", 0.25, 0.25, 0.25], ["Ga", "4a", 0, 0, 0], ["Sb", "4b", 0.5, 0.5, 0.5], ["O", "24e", 0.2501, 0, 0]], "relaxed_in": "r²SCAN", "starting_structure": "a calculated one from the Materials Project"}, "ground_state": {"method": "r²SCAN", "program": "dft", "energy_above_hull_meV_per_atom": 6, "magnetic_order": "none"}, "notes_on_the_results": {"notes": ["The structure's stability wasn't tested in HSE06. In r²SCAN a vibration at Γ is imaginary, at 121i cm⁻¹.", "The remaining notes are on the crystal's structure and ground state.", "The crystal lies 6 meV per atom above another structure of this formula, one from the Materials Project in space group I4/m."]}, "run_times": {"this_property": ["HSE06 single point (10 atoms, 4×4×4 k-mesh): 13 s on 16 vCPUs (AMD EPYC).", "HSE06 DFPT permittivity and Born charges with their ground state (10 atoms, 4×4×4 k-mesh, 4×4×4 k-mesh for the field's response in a reduced basis, 8×8×8 k-mesh for the sum of the electric susceptibility, 3×3×3 k-mesh for the exact exchange in that response): 2.9 min on 16 vCPUs (AMD EPYC).", "Together these used 49 vCPU-minutes."]}}